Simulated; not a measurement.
{"material": "amorphous Al₅₃Si₃₉B₈ oxynitride with 34% N", "nominal_atomic_percent": {"Al": 21.64, "B": 3.27, "N": 20.12, "O": 39.05, "Si": 15.93}, "how_its_cells_were_made": "The learned potential PET-MAD-S 1.6 cooled 6 melts of about 98 atoms (starting temperature 3700 to 4400 K) at 100 to 120 K/ps, with its pressure corrected to DFT's, to 45% of their starting temperature, and then to 300 K in a few ps. VASP, in r²SCAN+rVV10 without spin, then relaxed each glass's atoms and volume at 0 K. Springs kept the hot anions from pairing. So fast a quench leaves more disorder than a real glass has, and the composition may really crystallise or unmix.", "cell": "Number 6 of 6. One cell's values scatter about the glass's.", "atoms_in_the_cell": {"Al": 21, "B": 3, "N": 20, "O": 38, "Si": 16}, "structure": {"method": "A learned potential's quench, last relaxed in r²SCAN+rVV10 by our DFT code.", "cubic_cell_side_angstrom": 10.53, "positions_angstrom": {"Al": [[5.81, 7.71, 10.32], [7.83, 1.93, 8.16], [0.93, 9.41, 9.88], [8.64, 7.68, 9.08], [2.72, 0.51, 0.04], [7.76, 5.87, 6.68], [8.14, 9.36, 6.99], [7.92, 5.84, 1.48], [4.52, 2.08, 1.71], [5.69, 3.95, 8.27], [4.26, 9.39, 8.74], [6.42, 2.7, 3.77], [9.74, 3.99, 10.09], [2.38, 2.69, 6.44], [5.67, 10.45, 4.66], [8.75, 0.03, 9.95], [8.6, 0.91, 5.31], [2.04, 3.14, 0.82], [6.89, 7.87, 4.59], [10.31, 3.32, 6.98], [7.23, 2.75, 0.59]], "B": [[7.51, 5.41, 9.69], [9.62, 7.5, 2.87], [4.55, 4.08, 10.25]], "N": [[6.61, 6.2, 5.31], [0.18, 8.51, 3.13], [2.1, 2.28, 4.69], [4.47, 0.94, 0.35], [5.11, 0.38, 8.25], [4.39, 4.95, 9.15], [2.85, 8.01, 2.82], [10.37, 0.12, 9.13], [1.69, 2.02, 10.02], [7.31, 1.26, 9.88], [4.37, 6.31, 3.64], [9.65, 6.28, 2.07], [8.03, 4.46, 0.14], [9.8, 2.4, 5.32], [10.51, 4.16, 3.7], [8.45, 7.98, 3.61], [7.44, 6.78, 10.23], [6.41, 2.66, 7.27], [1.64, 9.82, 0.97], [9.6, 2.78, 8.66]], "O": [[3.88, 2.75, 7.26], [0.76, 6.77, 7.22], [6.16, 2.61, 2.01], [4.52, 1.09, 3.36], [0.29, 1.63, 2.72], [3.26, 6.14, 7.04], [5.1, 7.57, 1.3], [2.72, 2.1, 2.14], [9.19, 10.27, 1.09], [0.46, 4.1, 0.94], [6.66, 5.69, 2.63], [9.44, 9.68, 5.63], [8.09, 9.3, 8.86], [7.81, 3.73, 3.95], [2.6, 9.72, 9.14], [2.17, 6.53, 9.43], [8.39, 7.41, 7.33], [3.75, 3.77, 0.78], [1.81, 6.29, 4.84], [6.95, 1.19, 4.53], [1.37, 4.29, 6.6], [5.71, 9.39, 10.02], [8.21, 0.65, 7.03], [1.88, 5.5, 2.42], [10.44, 7.9, 9.48], [4.56, 7.59, 8.86], [5.74, 3.37, 10.05], [5.52, 8.83, 3.67], [10.19, 5.42, 9.16], [7.17, 5.13, 8.34], [1.06, 1.96, 7.35], [6.81, 9.25, 5.74], [9.02, 0.25, 3.55], [2.15, 10.36, 3.6], [5.26, 3.88, 4.28], [9.1, 4.7, 6.2], [8.72, 2.27, 1.49], [4.6, 0.7, 5.79]], "Si": [[0.54, 2.54, 4.07], [0.49, 1.62, 8.89], [5.06, 1.59, 7.07], [2.89, 1.25, 3.59], [5.72, 0.53, 9.84], [9.44, 0.98, 2.09], [3.58, 6.27, 8.63], [0.67, 6.59, 8.83], [1.8, 5.87, 6.36], [9.49, 9.24, 4.05], [0.3, 5.1, 2.31], [1.67, 9.19, 2.51], [5.78, 5.39, 4.02], [2.69, 6.44, 3.48], [4.53, 7.8, 2.77], [9.15, 3.92, 4.71]]}}, "density": {"method": "The volume that VASP's r²SCAN+rVV10 gave after the learned potential's quench.", "known_error": "It was 4% from the measured density (root mean square) in 45 oxide glasses and dense films.", "g_per_cm3": 2.75}, "thermal_conductivity": {"method": "Calculated by the harmonic theory of Allen and Feldman, in r²SCAN+rVV10 without spin, by our plane-wave PAW DFT code. That relaxed the cell's atoms again at its volume, to 0.003 eV/Å, and found its force constants by perturbation theory, at 500 eV and Γ. They were interpolated to 4×4×4 wavevectors, with the long-ranged forces of the Born charges. A mode's diffusivity sums its couplings to the others by the heat flux, and we gave that sum's delta function a Gaussian's standard deviation of 1.7 meV, which is four spacings of the lower half of the modes. The modes have Bose–Einstein statistics, and the structure is frozen at every temperature. Anharmonicity, the long free paths of sound waves, any electrons' heat and a film's interfaces are left out.", "known_error": "It usually reads low, and it failed its check on films. For about 55 bulk oxide glasses at room temperature, it gave a median 0.8 of the measured value, and 0.65 to 1.1 for eight in ten. About a quarter of those were measured as diffusivities, which we multiplied by our own heat capacities. For 19 oxide and nitride films the median was 0.8 too, but that range was 0.5 to 1.6, and it predicted the changes between one laboratory's films no better than assuming none. In–Zn and In–Ga–Zn oxides read 0.45 to 0.75, and no oxide of Hf or Zr could be checked. Other temperatures are nearly unchecked, and the cold values can be much lower still, as Si₃N₄'s was at 100 K.", "at_300_k_w_per_m_k": 1.19, "along_x_y_and_z_at_300_k_w_per_m_k": [1.26, 1.22, 1.11], "by_temperature_w_per_m_k": {"100 K": 0.478, "150 K": 0.742, "200 K": 0.941, "250 K": 1.09, "300 K": 1.19, "400 K": 1.34, "500 K": 1.42, "600 K": 1.47}}, "dielectric_response": {"method": "Perturbation theory in r²SCAN+rVV10 by our DFT code, on a shifted 2×2×2 mesh, with the ions' part from the harmonic modes at Γ. One soft mode can dominate that part in a cell.", "known_error": "These weren't themselves checked against measurements. In 356 oxide cells both constants were a median 2% above those of a method in VASP, whose static constant erred by about 25% against measured oxides. That one was 1.6 to 1.8 times too high for five of nine films with much La or Zr, and only 0.4 to 0.6 of the four highest measured constants, those of Nb₂O₅, SrTa₂O₆, LaLuO₃ and a bismuth borate.", "electronic_dielectric_constant": 2.97, "static_dielectric_constant": 6.65, "mean_born_charges_e": {"Al": 2.74, "B": 1.93, "N": -2.15, "O": -1.86, "Si": 3.14}}, "run_times": ["r²SCAN+rVV10 relaxation, perturbation theory with a field and Allen–Feldman sums in our DFT code (98 atoms): 323 s on 16 vCPUs (AMD EPYC)."]}